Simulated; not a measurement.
{"material": "amorphous Si₀.₉P₀.₁O₂.₀₅ on GaN", "family": "amorphous insulators on GaN and silicon carbide", "design": {"channel": "GaN", "host": "Si", "guest": "P", "share": 0.1, "nitrogen": 0}, "what": "one cell of amorphous Si₀.₉P₀.₁O₂.₀₅", "formula": "O78P4Si34", "method": "Quenched from the melt with the learned potential PET-MAD, which also gave the vibrations, and relaxed with its cell in r²SCAN (our DFT code). The gap with vibrations is from one snapshot, so its difference from the gap at rest is noisy. A gap is at Γ. It passes over one filled level for every 20 anions, and up to as many empty ones that are spread over fewer than ten atoms. The optical permittivity is from r²SCAN in VASP.", "check_against_measurements": {"summary": "Barriers for holes were compared with 18 photoemission values from three groups, mostly of simple oxides on GaN. A change of insulator within one group's values was 0.63 eV off, against 1.03 eV for predicting no change, but among the metal oxides alone it was hardly better than predicting no change. Barriers for electrons failed the same check (1.6 eV off, no better than no change), and oxynitrides, the interface's own dipole and the other properties are unchecked.", "properties": {"barrier for holes": {"bar": "missed, with an error in a change of 0.63 eV, where 0.5 was allowed and predicting no change gives 1.03", "least_change_taken_as_resolved": "0.65 eV"}}, "failed": {"barrier for electrons": "an error in a change of 1.63 eV, against a bar of 0.50 and 1.60 for predicting no change"}}, "known_limit": "Against 12 measured cases on GaN and SiC, ten of this method's conduction edges were within about 0.8 eV, as often high as low. MgO's was about 3 eV too low, and that of an oxide of Al and Ti 1.5 eV too high. So a change in the barrier for electrons between insulators was no better than predicting none.", "caveats": ["By our own rule, a cell is partly crystallised if its cations' strongest Bragg peak is over half a perfect crystal's. Glassy ones have 0.15 to 0.4 of it, and some lie between.", "The hybrid's gaps of these glasses can miss those of real films by about 2 eV either way. Silica's is 9.9 eV against a measured 8.9 (Afanas'ev and Stesmans, 2000), and MgO's barriers on GaN are 2.3 eV for holes and 0.1 for electrons, against a measured 1.2 and 2.8 (Supardan and colleagues, 2019)."], "quench_ps": 13.8, "partly_crystallised": false, "density_g_cm3": 2.211, "optical_permittivity_zz": 2.114, "gap_ev": {"r2scan": 5.864, "hse06": 6.96, "dielectric_dependent_pbe0": 10.046, "dielectric_dependent_pbe0_with_vibrations": 9.979}, "cations": {"P": {"anions_around": 4.0, "median_bond_angstrom": 1.557}, "Si": {"anions_around": 4.029, "median_bond_angstrom": 1.62}}, "largest_force_left_ev_angstrom": 0.036, "structure_from_learned_potential": {"lattice_angstrom": [[12.028, 0.0, 0.0], [0.0, 12.028, 0.0], [0.0, 0.0, 12.028]], "sites_fractional": [["O", 0.9677, 0.8107, 0.6232], ["P", 0.2554, 0.9713, 0.7452], ["O", 0.492, 0.8866, 0.7094], ["O", 0.0515, 0.2344, 0.7914], ["Si", 0.1129, 0.3243, 0.8739], ["O", 0.7991, 0.9504, 0.6458], ["O", 0.1481, 0.6646, 0.3042], ["O", 0.941, 0.7129, 0.0928], ["Si", 0.5181, 0.2433, 0.7606], ["O", 0.3707, 0.3869, 0.251], ["O", 0.0587, 0.6622, 0.4945], ["Si", 0.8389, 0.421, 0.2274], ["O", 0.2688, 0.2039, 0.3181], ["Si", 0.5425, 0.0178, 0.2479], ["O", 0.8784, 0.2033, 0.4513], ["O", 0.6236, 0.943, 0.1721], ["Si", 0.9776, 0.6766, 0.6005], ["Si", 0.5401, 0.2176, 0.5161], ["O", 0.4607, 0.2541, 0.4127], ["Si", 0.1747, 0.6867, 0.4333], ["O", 0.2361, 0.0313, 0.4474], ["O", 0.8781, 0.0707, 0.9364], ["O", 0.4603, 0.7543, 0.0715], ["O", 0.7393, 0.397, 0.1433], ["O", 0.5596, 0.505, 0.7524], ["Si", 0.3106, 0.9211, 0.1948], ["O", 0.417, 0.911, 0.4659], ["O", 0.0664, 0.1282, 0.3601], ["Si", 0.2878, 0.9183, 0.4942], ["O", 0.5139, 0.1131, 0.7892], ["O", 0.7737, 0.4806, 0.737], ["Si", 0.0461, 0.775, 0.0321], ["O", 0.2877, 0.3823, 0.4516], ["O", 0.1765, 0.3818, 0.1577], ["O", 0.5331, 0.085, 0.547], ["O", 0.3529, 0.406, 0.0309], ["O", 0.8301, 0.3949, 0.5509], ["Si", 0.6905, 0.0011, 0.0737], ["Si", 0.208, 0.7537, 0.8501], ["O", 0.2181, 0.4822, 0.6308], ["O", 0.6559, 0.531, 0.5594], ["Si", 0.5736, 0.7998, 0.6468], ["Si", 0.9299, 0.9414, 0.6199], ["O", 0.4343, 0.4938, 0.5685], ["P", 0.9188, 0.5852, 0.0943], ["Si", 0.1944, 0.0931, 0.3345], ["O", 0.6866, 0.7771, 0.718], ["O", 0.8556, 0.871, 0.8337], ["O", 0.2762, 0.6053, 0.4667], ["O", 0.7798, 0.0973, 0.1184], ["O", 0.2306, 0.27, 0.9093], ["Si", 0.5125, 0.9773, 0.8107], ["O", 0.0412, 0.3483, 0.9844], ["O", 0.6538, 0.9684, 0.8145], ["Si", 0.8785, 0.9341, 0.9492], ["Si", 0.0536, 0.3976, 0.1081], ["O", 0.9944, 0.8963, 0.0062], ["O", 0.1801, 0.8771, 0.7935], ["O", 0.3067, 0.794, 0.2405], ["O", 0.6667, 0.2574, 0.4859], ["Si", 0.5398, 0.5523, 0.627], ["Si", 0.7904, 0.3054, 0.4587], ["O", 0.6, 0.0749, 0.0048], ["Si", 0.2271, 0.6926, 0.1995], ["Si", 0.7459, 0.8928, 0.7562], ["O", 0.2845, 0.5772, 0.1578], ["O", 0.0406, 0.5353, 0.1006], ["O", 0.8571, 0.5439, 0.9985], ["O", 0.4041, 0.19, 0.0225], ["O", 0.8093, 0.2579, 0.9899], ["O", 0.1909, 0.0813, 0.7337], ["O", 0.2807, 0.9279, 0.6288], ["O", 0.0568, 0.1776, 0.5783], ["Si", 0.1521, 0.5438, 0.7299], ["Si", 0.3482, 0.3057, 0.3579], ["O", 0.6104, 0.8662, 0.5347], ["O", 0.2147, 0.8127, 0.4597], ["O", 0.8658, 0.5567, 0.2121], ["O", 0.6406, 0.3001, 0.7768], ["O", 0.2086, 0.0031, 0.2327], ["Si", 0.3558, 0.2956, 0.951], ["O", 0.9557, 0.3625, 0.1936], ["Si", 0.7822, 0.5084, 0.6054], ["P", 0.8701, 0.153, 0.0401], ["O", 0.4913, 0.9033, 0.9284], ["Si", 0.9884, 0.1285, 0.47], ["O", 0.9564, 0.9997, 0.5007], ["Si", 0.3059, 0.4902, 0.5297], ["O", 0.1288, 0.4459, 0.8179], ["O", 0.328, 0.921, 0.059], ["O", 0.991, 0.0215, 0.7132], ["O", 0.9771, 0.1667, 0.0947], ["Si", 0.2982, 0.4415, 0.1498], ["O", 0.7679, 0.9066, 0.0211], ["O", 0.0944, 0.726, 0.9163], ["Si", 0.5303, 0.1737, 0.0667], ["O", 0.0361, 0.605, 0.6987], ["O", 0.4174, 0.9754, 0.2514], ["O", 0.5924, 0.2874, 0.0406], ["O", 0.1514, 0.7627, 0.1119], ["Si", 0.6647, 0.4321, 0.7998], ["O", 0.6845, 0.4401, 0.931], ["O", 0.5958, 0.0066, 0.3683], ["P", 0.4076, 0.8337, 0.9971], ["O", 0.796, 0.378, 0.345], ["O", 0.3542, 0.9943, 0.8148], ["Si", 0.7099, 0.3481, 0.0237], ["O", 0.3239, 0.774, 0.9144], ["O", 0.8588, 0.6167, 0.5794], ["O", 0.4312, 0.3104, 0.8405], ["Si", 0.0668, 0.1326, 0.7048], ["O", 0.5114, 0.6839, 0.6261], ["O", 0.4908, 0.2698, 0.6305], ["Si", 0.5391, 0.967, 0.4826], ["O", 0.2304, 0.6476, 0.7717], ["O", 0.5365, 0.1437, 0.1984]]}, "structure_after_r2scan": {"lattice_angstrom": [[12.082, 0.199, 0.123], [0.199, 11.586, 0.119], [0.123, 0.119, 12.49]], "sites_fractional": [["O", 0.9707, 0.8132, 0.6352], ["P", 0.2523, 0.966, 0.7363], ["O", 0.4962, 0.8919, 0.7071], ["O", 0.0548, 0.2365, 0.7933], ["Si", 0.118, 0.3196, 0.8761], ["O", 0.7969, 0.9567, 0.6548], ["O", 0.15, 0.6582, 0.3138], ["O", 0.9301, 0.7097, 0.0759], ["Si", 0.5153, 0.2502, 0.761], ["O", 0.3655, 0.3875, 0.2489], ["O", 0.0607, 0.6703, 0.4983], ["Si", 0.8303, 0.4148, 0.2191], ["O", 0.2733, 0.2092, 0.3291], ["Si", 0.546, 0.0146, 0.2481], ["O", 0.8745, 0.2039, 0.4471], ["O", 0.6431, 0.9423, 0.186], ["Si", 0.985, 0.6776, 0.6058], ["Si", 0.5398, 0.2278, 0.52], ["O", 0.4639, 0.2645, 0.4173], ["Si", 0.1752, 0.6925, 0.4351], ["O", 0.2388, 0.0426, 0.4632], ["O", 0.8654, 0.0678, 0.9263], ["O", 0.4651, 0.7574, 0.068], ["O", 0.7319, 0.3918, 0.1388], ["O", 0.5611, 0.5084, 0.7463], ["Si", 0.3148, 0.9193, 0.1988], ["O", 0.4181, 0.9127, 0.4697], ["O", 0.07, 0.134, 0.3718], ["Si", 0.2888, 0.9186, 0.499], ["O", 0.5096, 0.1163, 0.7911], ["O", 0.7752, 0.4712, 0.731], ["Si", 0.0429, 0.7714, 0.0319], ["O", 0.2909, 0.3941, 0.4512], ["O", 0.1713, 0.3665, 0.1588], ["O", 0.5328, 0.09, 0.5472], ["O", 0.3437, 0.3992, 0.032], ["O", 0.833, 0.401, 0.5383], ["Si", 0.6999, 0.995, 0.0807], ["Si", 0.212, 0.7518, 0.8576], ["O", 0.2368, 0.4797, 0.6389], ["O", 0.6624, 0.5414, 0.5621], ["Si", 0.5776, 0.8034, 0.6432], ["Si", 0.928, 0.9473, 0.6288], ["O", 0.445, 0.4956, 0.5622], ["P", 0.9135, 0.578, 0.0878], ["Si", 0.1994, 0.098, 0.3489], ["O", 0.6889, 0.7728, 0.7111], ["O", 0.8498, 0.8597, 0.8342], ["O", 0.2798, 0.6175, 0.4788], ["O", 0.787, 0.0968, 0.1114], ["O", 0.2339, 0.2567, 0.9095], ["Si", 0.5088, 0.977, 0.8092], ["O", 0.0477, 0.3476, 0.9836], ["O", 0.6486, 0.9601, 0.8197], ["Si", 0.8736, 0.9264, 0.9424], ["Si", 0.0511, 0.3863, 0.1062], ["O", 0.9932, 0.8957, 0.9934], ["O", 0.1781, 0.8766, 0.7965], ["O", 0.3006, 0.7859, 0.2337], ["O", 0.6648, 0.2686, 0.4889], ["Si", 0.543, 0.5559, 0.6242], ["Si", 0.787, 0.3121, 0.453], ["O", 0.6053, 0.0642, 0.0126], ["Si", 0.2143, 0.6892, 0.203], ["Si", 0.7435, 0.8882, 0.7579], ["O", 0.2682, 0.572, 0.1527], ["O", 0.0363, 0.5301, 0.1024], ["O", 0.8589, 0.526, 0.9984], ["O", 0.4099, 0.1822, 0.0154], ["O", 0.8105, 0.2634, 0.983], ["O", 0.1869, 0.0788, 0.7105], ["O", 0.2772, 0.9055, 0.6293], ["O", 0.044, 0.1912, 0.5818], ["Si", 0.1663, 0.5426, 0.7332], ["Si", 0.3508, 0.3134, 0.361], ["O", 0.6143, 0.8697, 0.5329], ["O", 0.2129, 0.8244, 0.4478], ["O", 0.8559, 0.5549, 0.201], ["O", 0.6388, 0.2975, 0.7798], ["O", 0.22, 0.007, 0.251], ["Si", 0.3549, 0.2915, 0.9489], ["O", 0.9476, 0.3502, 0.1845], ["Si", 0.7866, 0.5104, 0.6059], ["P", 0.8707, 0.1503, 0.0261], ["O", 0.4769, 0.9134, 0.9262], ["Si", 0.9878, 0.1346, 0.4763], ["O", 0.9592, 0.0026, 0.512], ["Si", 0.3151, 0.4953, 0.5337], ["O", 0.1409, 0.4439, 0.8208], ["O", 0.3235, 0.9267, 0.0662], ["O", 0.9842, 0.0289, 0.7176], ["O", 0.9819, 0.1561, 0.0677], ["Si", 0.2893, 0.4322, 0.1486], ["O", 0.7723, 0.8955, 0.0234], ["O", 0.1051, 0.7161, 0.9281], ["Si", 0.5325, 0.1705, 0.0643], ["O", 0.0507, 0.6042, 0.6972], ["O", 0.4298, 0.9545, 0.2466], ["O", 0.5925, 0.2875, 0.0346], ["O", 0.1305, 0.7637, 0.1256], ["Si", 0.665, 0.4327, 0.7974], ["O", 0.6804, 0.4463, 0.9241], ["O", 0.5871, 0.0159, 0.3682], ["P", 0.4032, 0.8389, 0.0], ["O", 0.7889, 0.3794, 0.3373], ["O", 0.3485, 0.9963, 0.7995], ["Si", 0.7073, 0.3536, 0.0189], ["O", 0.32, 0.777, 0.9254], ["O", 0.8677, 0.6178, 0.5894], ["O", 0.4281, 0.3193, 0.8412], ["Si", 0.0619, 0.1393, 0.7023], ["O", 0.5081, 0.6911, 0.6235], ["O", 0.4929, 0.2783, 0.634], ["Si", 0.5376, 0.9717, 0.4811], ["O", 0.2399, 0.6468, 0.7784], ["O", 0.5295, 0.1426, 0.1929]]}, "run_times": ["r²SCAN and HSE06 on the channel's crystal in our DFT code (4 atoms): 11 s on 16 vCPUs (Intel Xeon).", "melt, quench and vibrations of the glass with PET-MAD, 6 runs (116 atoms): 1,612 to 3,331 s each on 4 vCPUs (AMD EPYC, Intel Xeon).", "r²SCAN relaxation of the glass in our DFT code, 6 runs (116 atoms): 200 to 483 s each on 16 vCPUs (AMD EPYC).", "levels of the glass in our DFT code, once with HSE06 and twice with dielectric-dependent PBE0, 6 runs (116 atoms): 255 to 432 s each on 16 vCPUs (AMD EPYC, Intel Xeon).", "melt and quench of the insulator on the channel with PET-MAD, 10 runs (299 atoms): 1,452 to 3,161 s each on 16 vCPUs (AMD EPYC).", "r²SCAN relaxation of the stack in our DFT code, 10 runs (389 atoms): 347 to 1,696 s each on 16 vCPUs (AMD EPYC, Intel Xeon)."]}